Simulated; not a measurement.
{"formula": "KMo2O2Cl7", "space_group": "C2/c", "property": "orbital make-up of the electronic states", "method": {"name": "r²SCAN+U+rVV10 (U = 2.7 eV on Mo), with Löwdin's projections of the states", "program": "our DFT code", "known_error": "In our tests on eleven compounds of Cr to Ni, VASP's U, which acts on other orbitals than our DFT code's, gave the d states 1 to 9 points more of the valence edge, in one made the lowest empty state another band's, and moved the d states' centre up by up to 0.4 eV and the anion's p down by up to 0.6 in the five where those were compared, while another choice of orbitals often changes a share by 10 to 60% of itself."}, "notes": ["Our DFT code projects the states on free atoms' orbitals, made orthogonal by Löwdin's method, and our own script averages over energy, so counts and shares are approximate.", "A shell's centre is the mean energy of the middle 80% of its filled states, over all its element's atoms, and its marks are the means around their 10% and 90% points. Its count includes its share of the bonds, so a formally empty shell has one too.", "What a shell has below the lowest energy that is counted, as in the 2s bands of N, O and F, is left out, so its count can be short.", "Energies are from the valence-band top, and states are counted down to −12 eV, or −17 for K 3p. A shell may have gaps between its marks, so its centre is a mean and needn't be a level. Weight in a distant band can pull a mark far out, and the centre too.", "The U lowers the filled states of the shell that it acts on and raises the empty ones, so these figures depend on its size.", "The shares of the highest filled and the lowest empty state are means over any states that are degenerate with them. Those within 0.3 eV can differ, since a flatter band nearby can outweigh that state.", "The rest of the states lies in shells that aren't named, such as most elements' outer s, or in no orbital, as between the atoms. Most metals' empty p shells aren't projected on, so their neighbours' counts and shares take in part of that weight.", "The remaining notes are on the crystal's structure and ground state.", "r²SCAN+U+rVV10 can choose the wrong magnetic order, or give one to a crystal that really has none.", "A U can give moments to a compound with one d electron that really has none, as it does the metal SrVO₃, and VO₂, whose ions really pair."], "caution": "The crystal's structure or ground state is in some doubt; see the notes after the results.", "values": {"filled_shells": {"K 3p": {"electrons_per_atom": 6.0, "centre_eV": -11.46, "lower_mark_eV": -11.5, "upper_mark_eV": -11.4}, "Mo 4d": {"electrons_per_atom": 3.8, "centre_eV": -3.96, "lower_mark_eV": -4.9, "upper_mark_eV": -1.1}, "O 2p": {"electrons_per_atom": 4.4, "centre_eV": -4.03, "lower_mark_eV": -4.9, "upper_mark_eV": -2.1}, "Cl 3p": {"electrons_per_atom": 5.4, "centre_eV": -2.06, "lower_mark_eV": -4.0, "upper_mark_eV": -0.8}}, "shares_within_0.3_eV_of_the_valence_band_top_percent": {"Cl 3p": 60, "Mo 4d": 37, "O 2p": 1, "the rest": 2}, "shares_within_0.3_eV_of_the_conduction_band_bottom_percent": {"Mo 4d": 59, "O 2p": 25, "Cl 3p": 12, "the rest": 4}, "shares_of_the_highest_filled_state_percent": {"Cl 3p": 64, "Mo 4d": 34, "O 2p": 1, "the rest": 2}, "shares_of_the_lowest_empty_state_percent": {"Mo 4d": 56, "O 2p": 27, "Cl 3p": 13, "the rest": 5}, "other_spins_edge_below_the_valence_band_top_eV": 0.47, "other_spins_edge_above_the_conduction_band_bottom_eV": 0.25, "top_and_bottom_have_opposite_spins": false}, "structure": {"cell": {"a": 10.948, "b": 11.439, "c": 10.179, "beta": 110.25}, "sites": [["K", "4e", 0, 0.0842, 0.25], ["Mo", "8f", 0.1167, 0.2592, 0.6621], ["O", "8f", 0.2422, 0.171, 0.2919], ["Cl", "4e", 0, 0.5908, 0.25], ["Cl", "8f", 0.0108, 0.322, 0.4334], ["Cl", "8f", 0.1352, 0.1632, 0.8793], ["Cl", "8f", 0.1621, 0.0791, 0.5815]], "relaxed_in": "r²SCAN+U+rVV10 (U = 2.7 eV on Mo)", "starting_structure": "a calculated one from the Materials Project"}, "ground_state": {"method": "r²SCAN+U+rVV10", "program": "our DFT code", "energy_above_hull_meV_per_atom": 7, "magnetic_order": "ferromagnetic", "kind_of_order_is_decided_in_this_method": false}, "notes_on_the_results": {"notes": ["The highest energy at which K 3p holds most of the states is −11.40 eV, and the next band begins 6.30 eV above that.", "The remaining notes are on the crystal's structure and ground state.", "The magnetic order is undecided, since the lowest states are too close to rank with confidence.", "The gap depends on the order: in r²SCAN+U+rVV10 and on the same k-points, another state, with opposed spins and no net moment, has a gap that is 0.10 eV wider.", "The electrons with a U may settle in several states, and this is the lowest that a search found in this cell.", "The gap in r²SCAN+U+rVV10 may be too narrow, but a U on Mo or W can also open a gap in a crystal that is really a metal."]}, "run_times": {"this_property": ["Our DFT code, r²SCAN+U+rVV10 single point with density of states (24 atoms, 48 k-points, 384-point k-mesh for the density of states, spin-polarised): 2.2 min on 16 vCPUs (AMD EPYC)."]}}